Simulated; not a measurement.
{"formula": "SrRh", "space_group": "Cmcm", "property": "plasma frequency and Fermi velocity", "method": {"name": "r²SCAN", "program": "The DFT code and BoltzTraP2 26.3.1", "known_error": "In our tests on 28 metals, its plasma frequencies missed the measured ones by 13% in the median and were mostly too high, most of all in the magnets Fe and FeSn, at 1.7 and 2.6 times the measured."}, "notes": ["BoltzTraP2 interpolated the bands from 323 irreducible k-points. The sums over the Fermi surface are at 300 K, without spin–orbit coupling. The plasma frequency is Drude's, unscreened. All electrons are taken to have one mean free path λ, which isn't calculated. Correlations that make electrons heavier are left out."], "structure": {"cell": {"a": 4.724, "b": 10.334, "c": 4.522}, "sites": [["Sr", "4c", 0, 0.1454, 0.25], ["Rh", "4c", 0, 0.4604, 0.25]], "relaxed_in": "r²SCAN", "starting_structure": "a calculated one from the Alexandria database"}, "values": {"plasma_frequency_eV": 3.23, "rms_fermi_velocity_1e5_m_per_s": 4.44, "resistivity_times_mean_free_path_1e-16_ohm_m2": 21.9, "lowest_plasma_frequency_eV": 2.44, "highest_plasma_frequency_eV": 4.18, "resistivity_times_mean_free_path_along_best_axis_1e-16_ohm_m2": 13.1, "resistivity_times_mean_free_path_along_worst_axis_1e-16_ohm_m2": 41.0}, "ground_state": {"method": "r²SCAN", "program": "dft", "energy_above_hull_meV_per_atom": 3, "magnetic_order": "none"}, "notes_on_the_results": {"notes": ["The plasma frequency is 4.18 eV along c, 2.82 along b and 2.44 along a, with a root mean square of 3.23. On their own k-mesh, these sums have 0.56 states per eV and atom at the Fermi level.", "The resistivity times λ is 13.1 × 10⁻¹⁶ Ω m² along c, 27.5 along b and 41.0 along a, with a harmonic mean of 21.9."]}, "run_times": {"this_property": ["r²SCAN single point with band energies, 3 runs (4 atoms, 420 k-points): from 16 s (bands at 323 k-points) to 22 s (bands at 320 k-points) on 4 vCPUs (Intel Xeon), summing to 55 s.", "BoltzTraP2, band interpolation and Boltzmann transport, 2 runs (4 atoms, 3 bands): 3 s (117 irreducible k-points) and 4 s (323 irreducible k-points) on 4 vCPUs (AMD EPYC).", "Together these used 4.1 vCPU-minutes."]}}